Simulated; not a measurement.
{"formula": "FeNi3", "space_group": "Pm-3m", "property": "barrier to an atom's migration", "of": {"atom": "Ni", "mechanism": "interstitial", "path": "the easiest"}, "method": {"name": "r²SCAN in a supercell, on paths from nudged elastic bands in the learned potential PET-OMat", "program": "The DFT code, with UPET 0.3.1 and ASE 3.30 for the paths"}, "notes": ["The barrier is the least energy, above the lowest form of one isolated interstitial, at which the hops that were found join into an endless path. The energy to make the interstitial, its binding to other defects, and zero-point motion are left out.", "The supercell has 64 atoms and repeats every 9.9 Å, with the crystal's lattice held. The interstitial is neutral, since the crystal is a metal.", "Each energy has its own size correction, for the strain between the defect and its periodic copies, which the potential finds in a cell of 256 atoms.", "For such a defect a potential can be much farther from DFT than for a simple ion in a salt. PET-OMat takes no spins as input, and learned mostly from parallel ones.", "Fixed settings of the search for hops, unless a run says otherwise: BFGS relaxes the defect's forms to 0.015 eV/Å or for 150 steps, whichever comes first. A band starts with 5 to 9 images between its ends, and has springs of 1 eV/Å² and the improved tangent. FIRE moves it to 0.3 eV/Å or for 25 steps, and then, with its top image climbing and looser limits for the others, to 0.04 eV/Å or for 80 steps. A band that passes a resting place is split there. A top image that hasn't settled is then moved on its own, by BFGS. A hop is given up if its ends relax to other places, if over 0.12 eV/Å is left on its top image, or if an atom jumps over 2.2 Å between images. In a larger cell BFGS relaxes each form and saddle to 0.01 eV/Å or for 110 steps, with a saddle kept from moving along its band. Any band still running 120 minutes into the search is stopped, and so is any relaxation at 180 minutes.", "Fixed settings of DFT's correction of a hop: it takes up to 10 quasi-Newton steps, which start from the potential's force constants and move no atom over 0.2 Å. They end once the next is predicted to change the energy by under 0.02 eV, or 0.06 after the last that is allowed, and that change is added. A saddle whose first forces reach 0.15 eV/Å (rms) is also tested by a step off it.", "The remaining notes are on the crystal's structure and ground state.", "r²SCAN can give a metal moments that are too large, or that the real one lacks, and can choose the wrong order."], "caution": "Some of these results are doubtful; see the notes after them.", "structure": {"cell": {"a": 3.514}, "sites": [["Fe", "1a", 0, 0, 0], ["Ni", "3c", 0, 0.5, 0.5]], "relaxed_in": "r²SCAN", "starting_structure": "a measured one from the Crystallography Open Database"}, "values": {"barrier_eV": 0.27, "path_crosses_the_crystal": "in the ab plane", "hops_calculated_in_DFT": [{"between": "form A and form A", "atoms_move_by_Å": [1.07, 1.0, 1.0], "saddle_above_the_lowest_form_eV": 0.27}, {"between": "form B and form B", "atoms_move_by_Å": [1.06, 0.99, 0.99], "saddle_above_the_lowest_form_eV": 0.31}], "energy_above_the_lowest_form_eV": {"form A": 0.0, "form B": 0.05}, "neighbours_of_the_atom_that_moves_farthest": {"at_the_limiting_saddle": "4 Ni at 2.04 to 2.27 Å and 2 Fe at 2.12 Å", "nearest_other_atom_there": "Ni at 2.60 Å"}, "size_correction_in_the_barrier_eV": 0.03, "by_the_learned_potential_alone": {"barrier_eV": 0.26, "energies_along_the_limiting_hop_without_size_correction_eV": [0.0, 0.07, 0.18, 0.23, 0.16, 0.05, 0.0], "limiting_hop_bows_by_Å": 0.0}}, "ground_state": {"method": "r²SCAN", "program": "dft", "energy_above_hull_meV_per_atom": 0, "magnetic_order": "ferromagnetic"}, "notes_on_the_results": {"notes": ["The potential's own values, the hops' lengths, the neighbours at the saddle and the size corrections come from structures that the learned potential PET-OMat relaxed and DFT didn't. The potential was trained on PBE.", "As the potential relaxes it, without DFT, the interstitial can rest in several forms. Form A is a pair of Ni atoms 2.00 Å apart, in place of one on a site of Ni. Form B, which is 0.05 eV higher, is a pair of Ni atoms 2.00 Å apart, in place of one on a site of Ni.", "For the lowest interstitial, the limiting saddle and the other form, DFT's energy is that of a structure which the potential relaxed and DFT didn't, since DFT's forces on it were already small. The path that was followed crosses the crystal in the ab plane. With other hops, which only the potential followed here and puts no higher than the limiting one, a path crosses the crystal in all three directions.", "The supercell's net moment is 84.4 μB with the interstitial at rest, and 84.4 at the saddle, where the moving Ni has 0.8. Each was started from one pattern of spins, and other states of the spins or orbitals, which weren't searched, could shift the barrier.", "On the potential's interstitial and saddle, r²SCAN found forces of 0.09 eV/Å (rms), so small that the energy to be gained by relaxing was only estimated.", "Joining hops into one network in all three directions takes 0.31 eV without a size correction, by a calculation that rests partly on structures which only the potential relaxed.", "In the supercell the potential has 0.23 eV for the saddle that limits its own easiest path, and on the same structures, with no atom moved, a second potential, MACE-MPA-0, has 0.28 eV.", "The search follows a limited number of forms and hops, and can miss a lower path. Of 7 candidate hops, 5 were followed to a saddle, and 2 of those proved to be several hops in a row."]}, "run_times": {"this_property": ["The learned potential PET-OMat, relaxations and nudged elastic bands for an interstitial's hops (65 atoms, at least 5 paths, minima and saddles relaxed again with 257 atoms): 2.2 min on 16 vCPUs (Intel Xeon).", "The learned potential PET-OMat, finite-difference Hessian to precondition DFT's steps, 4 runs (65 atoms): 28 to 45 s each on 4 vCPUs, summing to 2.2 min.", "r²SCAN single point, 5 runs (65 atoms, 5×5×5 k-mesh, spin-polarised): 15 to 58 min each on 16 vCPUs, summing to 2.8 h.", "Together these used 46 vCPU-hours."]}}